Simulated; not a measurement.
{"formula": "La7Pd2Ag2", "space_group": "Imm2", "property": "electric field gradients and quadrupole couplings", "method": {"name": "r²SCAN", "program": "our DFT code", "known_error": "In our tests on 74 crystals, none a known magnet or with a U, 83 quadrupole couplings lay typically 10% from the measured ones, but small ones can be far off, and in four salts with nearly degenerate d orbitals Fe's Mössbauer splittings were mostly 1.6 to 3 times too large."}, "notes": ["The gradients are for atoms at rest. Vzz is the tensor's principal value of largest size. A coupling is the size of eQVzz/h, for the isotope's tabulated quadrupole moment Q (Stone, IAEA, INDC(NDS)-0833, 2021). A site's number counts its element's sites in the structure's order.", "The gradient at Pd is what is left of large parts that cancel. In our repeats of gradients over 0.3 × 10²¹ V/m² that passed our other checks, our DFT code's and VASP's sizes differed by over a quarter at 3 of 36 sites of Pd and 12 of 55 of Pt.", "The remaining notes are on the crystal's structure and ground state.", "r²SCAN can give a metal moments that are too large, or that the real one lacks, and can choose the wrong order."], "caution": "Some of these results are doubtful; see the notes after them.", "values": {"sites": {"La1": {"Vzz_1e21_V_per_m2": 6.06, "asymmetry": 0.71, "Vzz_axis": "at 88° to its shortest bond (to Ag)", "isotope": "139La", "quadrupole_coupling_size_MHz": 30.2, "highest_NQR_line_MHz": 6.12}, "La2": {"Vzz_1e21_V_per_m2": 3.3, "asymmetry": 0.59, "isotope": "139La", "quadrupole_coupling_size_MHz": 16.4, "highest_NQR_line_MHz": 3.39}, "La3": {"Vzz_1e21_V_per_m2": -1.68, "asymmetry": 0.06, "isotope": "139La", "quadrupole_coupling_size_MHz": 8.37, "highest_NQR_line_MHz": 1.79}, "La4": {"Vzz_1e21_V_per_m2": 10.2, "asymmetry": 0.1, "isotope": "139La", "quadrupole_coupling_size_MHz": 51.0, "highest_NQR_line_MHz": 10.9}, "Pd": {"Vzz_1e21_V_per_m2": 10.6, "asymmetry": 0.25, "isotope": "105Pd", "quadrupole_coupling_size_MHz": 170, "highest_NQR_line_MHz": 50.2}, "Ag1": {"Vzz_1e21_V_per_m2": -8.24, "asymmetry": 0.2}, "Ag2": {"Vzz_1e21_V_per_m2": -8.33, "asymmetry": 0.1}}}, "structure": {"cell": {"a": 4.032, "b": 16.458, "c": 10.257}, "sites": [["La", "2a", 0, 0, 0], ["La", "4d", 0, 0.1214, 0.3928], ["La", "4d", 0, 0.3087, 0.6009], ["La", "4d", 0, 0.3671, 0.2454], ["Pd", "4d", 0, 0.2382, 0.904], ["Ag", "2a", 0, 0, 0.6455], ["Ag", "2b", 0, 0.5, 0.7415]], "relaxed_in": "r²SCAN", "starting_structure": "a calculated one from the Alexandria database"}, "ground_state": {"method": "r²SCAN", "program": "our DFT code", "energy_above_hull_meV_per_atom": 41, "magnetic_order": "antiferromagnetic"}, "notes_on_the_results": {"notes": ["At Pd, Ag1 and Ag2, a coarser mesh of k-points may change the gradient by up to a quarter, or by 0.04 × 10²¹ V/m² where it is small.", "The gradients are those of the magnetic state, whose order, uneven filling of the orbitals or slight distortion can give a site a gradient or an asymmetry that the structure's symmetry forbids. Where it makes a site's atoms differ, the largest is given. Vzz runs from −3.14 to +3.30 at La2, from −1.68 to −1.62 at La3, from +8.3 to +10.2 at La4 and from −8.8 to +10.6 at Pd. An NQR line leaves out the hyperfine field of that order, which would split it.", "The remaining notes are on the crystal's structure and ground state.", "In its magnetic order, a distortion strains the crystal by up to 1.0% and shifts atoms by up to 0.06 Å, which is averaged out in the structure that is given."]}, "run_times": {"this_property": ["Our DFT code, r²SCAN single point with electric field gradients, 2 runs (22 atoms, spin-polarised): 60 min (225 k-points) and 82 min (400 k-points) on 32 vCPUs (Intel Xeon)."]}}